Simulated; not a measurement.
{"formula": "BaYPt2Ga2", "space_group": "P-3m1", "property": "electric field gradients and quadrupole couplings", "method": {"name": "r²SCAN", "program": "dft", "known_error": "These runs use's own PAW data, which differ from the ground state's."}, "notes": ["The gradients are for atoms at rest. Vzz is the tensor's principal value of largest size. A coupling is the size of eQVzz/h, for the isotope's tabulated quadrupole moment Q (Stone, IAEA, INDC(NDS)-0833, 2021).", "Spin–orbit coupling is left out, which can move the gradients at and beside Pt. In our tests it moved some heavy elements' by next to nothing, and Bi's in Bi₂Se₃ by over half.", "We haven't compared a gradient at Pt with measurement, so the known error doesn't cover it."], "caution": "Some of these results are doubtful; see the notes after them.", "values": {"sites": {"Ba": {"Vzz_1e21_V_per_m2": -14.5, "asymmetry": 0.0, "isotope": "137Ba", "quadrupole_coupling_size_MHz": 82.8, "highest_NQR_line_MHz": 41.4}, "Y": {"Vzz_1e21_V_per_m2": -1.09, "asymmetry": 0.0}, "Pt": {"Vzz_1e21_V_per_m2": 29.9, "asymmetry": 0.0, "Vzz_axis": "along c"}, "Ga": {"Vzz_1e21_V_per_m2": 14.6, "asymmetry": 0.0, "isotope": "69Ga", "quadrupole_coupling_size_MHz": 60.2, "highest_NQR_line_MHz": 30.1}}}, "structure": {"cell": {"a": 4.455, "c": 8.116}, "sites": [["Ba", "1a", 0, 0, 0], ["Y", "1b", 0, 0, 0.5], ["Pt", "2d", "1/3", "2/3", 0.3056], ["Ga", "2d", "1/3", "2/3", 0.7024]], "relaxed_in": "r²SCAN", "starting_structure": "a calculated one from the Alexandria database"}, "ground_state": {"method": "r²SCAN", "program": "dft", "energy_above_hull_meV_per_atom": 38, "magnetic_order": "none"}, "notes_on_the_results": {"notes": ["By Löwdin's projections in the DFT code, Pt's d orbitals hold 9.02 electrons, and dxy + dx²−y² − (dxz + dyz)/2 − dz² is −0.08, with z along the axis of Vzz. These counts move charge from anions to cations, so they compare only between sites with like neighbours, and to about 0.03 electron. A positive imbalance makes Vzz more positive, but uneven p orbitals, which aren't counted, often outweigh it.", "The gradient at Pt is what is left of large parts that cancel.", "At Ba, Y and Ga, a coarser mesh of k-points may change the gradient by up to a quarter, or by 0.04 × 10²¹ V/m² where it is small."]}, "run_times": {"this_property": ["r²SCAN single point with electric field gradients (6 atoms, 3,240 k-points): 39 s on 4 vCPUs (Intel Xeon).", "r²SCAN single point with electric field gradients on a coarser k-mesh as a check (6 atoms, 1,568 k-points): 36 s on 4 vCPUs (Intel Xeon).", "r²SCAN single point (6 atoms, 726 k-points): 23 s on 4 vCPUs (AMD EPYC).", "Together these used 6.5 vCPU-minutes."]}}